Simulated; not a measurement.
{"subject": "Diffusion of one Fe adatom at a close-packed step of Cu(100)", "series": ["Adatoms at a close-packed step of Cu(100), in which the adatom changes", "Fe adatoms at a close-packed step of metals' fcc (100) faces, in which the substrate's metal changes"], "substrate": "The cell has Cu₈₀ and one adatom, in 10.07 × 11.54 Å at 84°, and is 22.9 Å high. It was cut from the fcc crystal (a = 3.561 Å in r²SCAN+rVV10), with close-packed rows along x, and its lowest 40 atoms are held. The slab is the vicinal (9 1 1) face, whose straight steps have no kinks and lie only four or five rows apart. The clean slab was relaxed in each semilocal method, also from one random shake, which found nothing lower by over 0.02 eV. No other reconstruction was tried, whatever the real face does.", "method": {"r²SCAN+rVV10": "Plane-wave PAW in the DFT code, with a cutoff of 510 eV (the middle of a smooth one), 3 × 3 k-points centred on Γ, Gaussian smearing of 0.15 eV extrapolated to zero, and a dipole correction. Spin is collinear, with a free moment. Each site and saddle is converged to 0.03 eV/Å on DFT's own forces, and each saddle's DFT curvature along its path is negative or nearly zero, unless a doubt says otherwise. Forces had an SCF tolerance of 1e-6 eV an atom, which is looser than the default. Each energy had the default, and the program's search for lower electronic states.", "PBEsol": "Converged in the same way at its own lattice constant (+0.1%), with a cutoff of 420 eV. Its points began at r²SCAN+rVV10's, and it had no search of its own for other sites or paths.", "RPBE": "Converged in the same way at its own lattice constant (+3.2%), with a cutoff of 420 eV. Its points began at r²SCAN+rVV10's, and it had no search of its own for other sites or paths.", "search": "The learned potential PET-OMat-S v1.0.0, corrected to this case's 26 r²SCAN+rVV10 points, proposed the structures. From 19 unlike places it found 4 sites and traced 6 paths between sites, and 1 exchange with one surface atom, of which DFT followed the lowest if it came within about 0.6 eV of the hops. Every energy here is DFT's, but which sites a saddle joins, and the stability of each point in other directions, rest on that corrected potential.", "left_out": "The energies have no zero-point or thermal part, and no spin–orbit coupling. The cell is neutral, and the surface has no defects but those named."}, "known_errors": ["Against 5 measured barriers along steps, r²SCAN+rVV10's median error is 35% (0.27 eV), and against 10 measured Ehrlich–Schwoebel barriers it is 0.15 eV (120% of their mean size), with 0.68 eV the worst. PBEsol's are 39% and 136%, and RPBE's 30% and 98%. Always guessing the median measured value would err by 18% and 0.05 eV (44%), so both miss our marks. It was noticed afterwards that one measured descent probably counts from a trap at the step's brink. Counted so, r²SCAN+rVV10's median error falls to 0.10 eV (85%), which still misses. Real steps have kinks, at which descent can be easier. On flat faces, mostly of metals, r²SCAN+rVV10's barriers have a median error of 26% against 87 measurements, which misses our mark of 20%.", "Against 26 measured adsorption energies of metal atoms, nearly all on metals, r²SCAN+rVV10's median error is 26% (0.53 eV; always guessing the measured median gives 15%), and it binds too strongly in 21. That misses our mark of 10%.", "A harder search from other starts, begun on another potential, was made for 7 random cases of this sort (1 slower one had not ended, and may do worse). It changed none of 27 barriers by over 0.03 eV, and 1 more had a value in only one of the searches. Rearranged structures are only met by chance, and it met one over 0.1 eV below the usual search's lowest in none of those cases.", "In 4 random cases at steps, one more layer with a finer k-mesh and more vacuum changed barriers by a mean of 0.02 eV (4% of their mean size) and at most 0.05 eV, and adsorption energies by a mean of 0.01 eV (1% or less of their mean size) and at most 0.01 eV. It changed one case's Ehrlich–Schwoebel barriers by more, from +0.09 to -0.06 eV by a hop, and from -0.07 to -0.16 by exchange. Wider terraces weren't tried. "], "meanings": "An adsorption energy is from the clean slab and the free atom, and is negative where the atom binds. The terrace's hop runs along the step, between the first and second rows behind the edge's own. A barrier for descending counts from the lowest site at the brink, or from the terrace's if the brink has none. An Ehrlich–Schwoebel barrier is the descent's saddle less that of the terrace's hop. In an exchange the adatom takes the place of an atom of the edge, and pushes it out to the step's foot. Exchange on the terrace and along the foot isn't covered, though on some (100) faces it is the terrace's easier move.", "energies_eV": {"barrier for hopping on the terrace": {"r²SCAN+rVV10": 0.548, "PBEsol": 0.691, "RPBE": 0.522}, "barrier for hopping along the step's foot": {"r²SCAN+rVV10": 0.316, "PBEsol": 0.401, "RPBE": 0.302}, "barrier for descending by a hop": {"r²SCAN+rVV10": 0.949, "PBEsol": 1.109, "RPBE": 0.824}, "Ehrlich–Schwoebel barrier, by a hop": {"r²SCAN+rVV10": 0.508, "PBEsol": 0.525, "RPBE": 0.375}, "barrier for descending by exchange": {"r²SCAN+rVV10": 0.522, "PBEsol": 0.469, "RPBE": 0.4}, "Ehrlich–Schwoebel barrier, by exchange": {"r²SCAN+rVV10": 0.081, "PBEsol": -0.115, "RPBE": -0.048}, "energy at the step's foot, from the terrace": {"r²SCAN+rVV10": -0.517, "PBEsol": -0.531, "RPBE": -0.418}, "adsorption energy at the step's foot": {"r²SCAN+rVV10": -3.703, "PBEsol": -4.104, "RPBE": -2.934}}, "agreement_between_methods": ["The barrier for hopping along the step's foot spans 0.099 eV among these 3 methods, or 29% of their mean size.", "They disagree on the sign of the Ehrlich–Schwoebel barrier, by exchange.", "The adsorption energy at the step's foot spans 1.170 eV among these 3 methods, or 33% of their mean size.", "Of descent by a hop and descent by exchange, descent by exchange is lower in r²SCAN+rVV10, PBEsol and RPBE."], "rates_per_second": {"about": "At 25, 100, 250 and 400 °C, for crossing one copy of that saddle from the site that its barrier counts from, by transition-state theory with no tunnelling or recrossing. Every method takes r²SCAN+rVV10's prefactors, which treat the adatom alone, on a held slab, as a quantum harmonic oscillator. The prefactors haven't been checked against measurements, and an error of 0.1 eV in a barrier changes a rate 49-fold at 25 °C and 5.6-fold at 400 °C.", "hopping on the terrace": {"prefactor": "4.0e12, 4.0e12, 4.0e12, 3.9e12 (from vibrations of 4.0, 4.2 and 5.2 THz at the site, and 3.8 and 5.9 THz across the saddle)", "r²SCAN+rVV10": "2.2e3, 1.6e5, 2.1e7, 3.1e8", "PBEsol": "8.3e0, 1.8e3, 8.7e5, 2.6e7", "RPBE": "6.0e3, 3.5e5, 3.7e7, 4.9e8", "fastest_over_slowest": "7.2e2, 1.9e2, 42, 18"}, "hopping along the step's foot": {"prefactor": "2.8e12, 2.8e12, 2.8e12, 2.8e12 (from vibrations of 2.8, 4.4 and 5.6 THz at the site, and 4.1 and 6.2 THz across the saddle)", "r²SCAN+rVV10": "1.3e7, 1.5e8, 2.5e9, 1.2e10", "PBEsol": "4.7e5, 1.1e7, 3.8e8, 2.8e9", "RPBE": "2.2e7, 2.3e8, 3.4e9, 1.5e10", "fastest_over_slowest": "47, 22, 9, 5.5"}, "descending by a hop": {"prefactor": "5.0e12, 4.9e12, 4.9e12, 4.9e12 (from vibrations of 3.9, 4.2 and 5.3 THz at the site, and 3.3 and 5.3 THz across the saddle)", "r²SCAN+rVV10": "4.5e-4, 7.5e-1, 3.5e3, 3.8e5", "PBEsol": "8.9e-7, 5.2e-3, 1.0e2, 2.4e4", "RPBE": "5.9e-2, 3.7e1, 5.7e4, 3.3e6", "fastest_over_slowest": "6.6e4, 7.1e3, 5.6e2, 1.4e2"}, "descending by exchange": {"prefactor": "4.0e12, 4.0e12, 4.0e12, 3.9e12 (assumed to be that for hopping on the terrace, so these rates may be tenfold off or more)", "r²SCAN+rVV10": "6.0e3, 3.5e5, 3.7e7, 4.9e8", "PBEsol": "4.7e4, 1.8e6, 1.2e8, 1.2e9", "RPBE": "6.9e5, 1.6e7, 5.5e8, 4.0e9", "fastest_over_slowest": "1.2e2, 44, 15, 8.2"}}, "sites_and_saddles_in_r²SCAN+rVV10": {"terrace site": {"nearest_neighbours_A": "1 Cu at 2.39, 1 Cu at 2.41, 2 Cu at 2.42", "distance_beyond_the_edge's_row_A": -3.75, "height_over_the_edge's_row_A": 1.67, "most_displaced_atom_of_the_slab": "Cu, by 0.07 Å", "adatom's_Bader_charge_e": 0.32, "adatom's_Hirshfeld_moment_muB": 3.43, "cell's_moment_muB": 3.42, "change_in_the_work_function_eV": -0.29, "atoms_around_the_adatom_A": "Fe 0.00 0.00 0.00; Cu -1.27 -1.00 -1.76; Cu 1.29 1.50 -1.38; Cu 1.32 -1.02 -1.76; Cu -1.29 1.53 -1.36; Cu 0.01 0.54 -3.31; Cu 0.01 -1.95 -3.69; Cu -2.50 0.54 -3.31; Cu 2.52 0.53 -3.31"}, "saddle on the terrace": {"energy_over_the_terrace_site_eV": 0.548, "nearest_neighbours_A": "1 Cu at 2.32, 1 Cu at 2.33", "distance_beyond_the_edge's_row_A": -3.74, "height_over_the_edge's_row_A": 1.9, "most_displaced_atom_of_the_slab": "Cu, by 0.10 Å", "adatom's_Bader_charge_e": 0.31, "adatom's_Hirshfeld_moment_muB": 3.47, "cell's_moment_muB": 3.4, "change_in_the_work_function_eV": -0.36, "adatom's_rough_share_of_the_motion_along_the_path": 0.94, "atoms_around_the_adatom_A": "Fe 0.00 0.00 0.00; Cu 0.00 -1.01 -2.09; Cu 0.00 1.60 -1.69; Cu -2.48 -0.95 -1.95; Cu 2.48 1.50 -1.58; Cu 2.48 -0.95 -1.95; Cu -2.48 1.50 -1.58; Cu -1.27 0.57 -3.56; Cu 1.27 0.57 -3.56; Cu 0.00 -3.43 -2.38"}, "site at the brink": {"energy_over_the_terrace_site_eV": 0.107, "nearest_neighbours_A": "1 Cu at 2.40, 2 Cu at 2.42, 1 Cu at 2.45", "distance_beyond_the_edge's_row_A": -1.25, "height_over_the_edge's_row_A": 1.65, "most_displaced_atom_of_the_slab": "Cu, by 0.09 Å", "adatom's_Bader_charge_e": 0.31, "adatom's_Hirshfeld_moment_muB": 3.4, "cell's_moment_muB": 3.41, "change_in_the_work_function_eV": -0.31, "atoms_around_the_adatom_A": "Fe 0.00 0.00 0.00; Cu -1.28 -1.00 -1.76; Cu 1.31 -1.03 -1.74; Cu 1.26 1.50 -1.42; Cu -1.29 1.53 -1.41; Cu 0.00 0.56 -3.30; Cu 0.01 -1.93 -3.68; Cu 2.52 0.55 -3.30; Cu -2.52 0.56 -3.30; Cu -0.01 3.08 -2.85"}, "saddle of the descent by a hop": {"energy_over_the_terrace_site_eV": 1.056, "nearest_neighbours_A": "2 Cu at 2.37", "distance_beyond_the_edge's_row_A": 0.65, "height_over_the_edge's_row_A": 1.86, "most_displaced_atom_of_the_slab": "Cu, by 0.04 Å", "adatom's_Bader_charge_e": 0.28, "adatom's_Hirshfeld_moment_muB": 3.61, "cell's_moment_muB": 3.7, "change_in_the_work_function_eV": -0.39, "adatom's_rough_share_of_the_motion_along_the_path": 0.95, "atoms_around_the_adatom_A": "Fe 0.00 0.00 0.00; Cu -1.29 -0.35 -1.95; Cu 1.30 -0.36 -1.95; Cu 0.00 1.25 -3.32; Cu -1.25 -2.81 -2.26; Cu 1.26 -2.82 -2.26; Cu 0.00 -1.29 -3.81"}, "saddle of the descent by exchange": {"energy_over_the_terrace_site_eV": 0.629, "nearest_neighbours_A": "1 Cu at 2.30, 1 Cu at 2.34, 1 Cu at 2.38, 1 Cu at 2.50, 1 Cu at 2.68", "distance_beyond_the_edge's_row_A": -0.93, "height_over_the_edge's_row_A": 1.09, "most_displaced_atom_of_the_slab": "Cu, by 1.09 Å, with its neighbours 1 Cu at 2.32, 1 Fe at 2.34, 1 Cu at 2.36, 1 Cu at 2.56 Å", "adatom's_Bader_charge_e": 0.34, "adatom's_Hirshfeld_moment_muB": 3.3, "cell's_moment_muB": 3.26, "change_in_the_work_function_eV": -0.16, "adatom's_rough_share_of_the_motion_along_the_path": 0.41, "atoms_around_the_adatom_A": "Fe 0.00 0.00 0.00; Cu -0.92 -1.67 -1.29; Cu -0.83 2.11 -0.57; Cu 1.82 1.24 -0.89; Cu 1.70 -1.38 -1.21; Cu 0.42 0.15 -2.64; Cu -2.01 0.14 -2.74; Cu -3.18 1.15 -0.90; Cu 0.52 2.67 -2.42; Cu -3.35 -1.35 -1.26; Cu 0.46 -2.35 -3.17; Cu 2.98 0.17 -2.76; Cu -2.06 2.70 -2.45"}, "site at the step's foot": {"energy_over_the_terrace_site_eV": -0.517, "nearest_neighbours_A": "1 Cu at 2.40, 1 Cu at 2.43, 1 Cu at 2.49, 1 Cu at 2.51, 1 Cu at 2.54", "distance_beyond_the_edge's_row_A": 2.48, "height_over_the_edge's_row_A": 0.03, "most_displaced_atom_of_the_slab": "Cu, by 0.06 Å", "adatom's_Bader_charge_e": 0.36, "adatom's_Hirshfeld_moment_muB": 3.35, "cell's_moment_muB": 3.29, "change_in_the_work_function_eV": -0.18, "atoms_around_the_adatom_A": "Fe 0.00 0.00 0.00; Cu 1.26 -0.87 -1.84; Cu -1.34 -0.86 -1.83; Cu -0.05 -2.46 -0.38; Cu 1.22 1.63 -1.46; Cu -1.30 1.62 -1.46; Cu -0.04 0.62 -3.42; Cu 2.46 -2.43 -0.38; Cu -2.55 -2.43 -0.39"}, "saddle along the step's foot": {"energy_over_the_terrace_site_eV": -0.201, "nearest_neighbours_A": "1 Cu at 2.30, 1 Cu at 2.49, 1 Cu at 2.55, 1 Cu at 2.56", "distance_beyond_the_edge's_row_A": 2.27, "height_over_the_edge's_row_A": 0.26, "most_displaced_atom_of_the_slab": "Cu, by 0.19 Å", "adatom's_Bader_charge_e": 0.36, "adatom's_Hirshfeld_moment_muB": 3.35, "cell's_moment_muB": 3.32, "change_in_the_work_function_eV": -0.21, "adatom's_rough_share_of_the_motion_along_the_path": 0.89, "atoms_around_the_adatom_A": "Fe 0.00 0.00 0.00; Cu -0.01 -0.67 -2.20; Cu -0.01 1.84 -1.68; Cu 1.23 -2.16 -0.57; Cu -1.25 -2.15 -0.57; Cu 2.50 -0.60 -1.99; Cu -2.52 -0.59 -1.99; Cu 2.48 1.86 -1.66; Cu -2.51 1.86 -1.66; Cu 1.26 0.88 -3.64; Cu -1.29 0.88 -3.64; Cu -0.01 -3.16 -2.47"}}, "clean_surface": {"work_function_eV": {"r²SCAN+rVV10": 4.56, "PBEsol": 4.6, "RPBE": 4.28}}, "free_atom": {"moment_muB": {"r²SCAN+rVV10": 4.0, "PBEsol": 4.0, "RPBE": 4.0}}, "run_times": ["r²SCAN+rVV10 relaxation of a bulk metal in the DFT code (1 atoms): 8 s on 8 vCPUs (AMD EPYC).", "r²SCAN+rVV10 relaxation of a clean slab (80 atoms): 394 s on 16 vCPUs (AMD EPYC).", "search for sites and paths on the learned potential PET-OMat-S v1.0.0 (81 atoms): 155 s on 8 vCPUs (AMD EPYC).", "r²SCAN+rVV10 single points that steer the search in the DFT code, 6 runs (81 atoms): 414 to 2,358 s each on 16 vCPUs (AMD EPYC, Intel Xeon, Intel Xeon 6975P-C).", "search for sites and paths on the learned potential PET-OMat-S v1.0.0, corrected to the DFT points so far, 2 runs (81 atoms): 183 to 269 s each on 8 vCPUs (AMD EPYC, Intel Xeon).", "r²SCAN+rVV10 points that settle a minimum, and its search for lower states, in the DFT code, 3 runs (81 atoms): 1,177 to 1,881 s each on 16 vCPUs (Intel Xeon).", "r²SCAN+rVV10 points that settle a saddle, and its search for lower states, in the DFT code, 4 runs (81 atoms): 1,372 to 4,968 s each on 16 vCPUs (Intel Xeon).", "r²SCAN+rVV10 single point of a clean slab, with the search for lower states, in the DFT code (80 atoms): 493 s on 16 vCPUs (AMD EPYC).", "r²SCAN+rVV10 states of a free atom in the DFT code (1 atoms): 74 s on 8 vCPUs (AMD EPYC).", "r²SCAN+rVV10 single points for the adatom's vibrations in the DFT code, 6 runs (81 atoms): 1,129 to 6,085 s each on 16 vCPUs (AMD EPYC, Intel Xeon, Intel Xeon 6975P-C).", "PBEsol relaxation of a bulk metal in the DFT code (1 atoms): 7 s on 8 vCPUs (AMD EPYC).", "PBEsol relaxation of a clean slab, 2 runs (80 atoms): 33 to 232 s each on 16 vCPUs (AMD EPYC).", "PBEsol single point of a clean slab, with the search for lower states, in the DFT code (80 atoms): 256 s on 16 vCPUs (AMD EPYC).", "PBEsol states of a free atom in the DFT code (1 atoms): 20 s on 8 vCPUs (AMD EPYC).", "PBEsol points that settle a minimum, and its search for lower states, in the DFT code, 3 runs (81 atoms): 397 to 1,050 s each on 16 vCPUs (Intel Xeon).", "PBEsol points that settle a saddle, and its search for lower states, in the DFT code, 4 runs (81 atoms): 649 to 3,326 s each on 16 vCPUs (Intel Xeon).", "RPBE relaxation of a bulk metal in the DFT code (1 atoms): 6 s on 8 vCPUs (AMD EPYC).", "RPBE relaxation of a clean slab, 2 runs (80 atoms): 34 to 230 s each on 16 vCPUs (AMD EPYC).", "RPBE single point of a clean slab, with the search for lower states, in the DFT code (80 atoms): 323 s on 16 vCPUs (AMD EPYC).", "RPBE states of a free atom in the DFT code (1 atoms): 76 s on 8 vCPUs (AMD EPYC).", "RPBE points that settle a minimum, and its search for lower states, in the DFT code, 3 runs (81 atoms): 594 to 1,170 s each on 16 vCPUs (AMD EPYC, Intel Xeon).", "RPBE points that settle a saddle, and its search for lower states, in the DFT code, 4 runs (81 atoms): 482 to 1,466 s each on 16 vCPUs (AMD EPYC, Intel Xeon)."]}